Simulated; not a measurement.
{"formula": "K3Na3MnI8", "space_group": "R-3m", "property": "orbital make-up of the electronic states", "method": {"name": "r²SCAN+U+rVV10 (U = 1.7 eV on Mn), with Löwdin's projections of the states", "program": "our DFT code", "known_error": "In our tests on eleven compounds of Cr to Ni, VASP's U, which acts on other orbitals than our DFT code's, gave the d states 1 to 9 points more of the valence edge, in one made the lowest empty state another band's, and moved the d states' centre up by up to 0.4 eV and the anion's p down by up to 0.6 in the five where those were compared, while another choice of orbitals often changes a share by 10 to 60% of itself."}, "notes": ["Our DFT code projects the states on free atoms' orbitals, made orthogonal by Löwdin's method, and our own script averages over energy, so counts and shares are approximate.", "A shell's centre is the mean energy of the middle 80% of its filled states, over all its element's atoms, and its marks are the means around their 10% and 90% points. Its count includes its share of the bonds, so a formally empty shell has one too.", "Energies are from the valence-band top, and states are counted down to −12 eV, or −17 for K 3p and I 5p. A shell may have gaps between its marks, so its centre is a mean and needn't be a level. Weight in a distant band can pull a mark far out, and the centre too.", "The U lowers the filled states of the shell that it acts on and raises the empty ones, so these figures depend on its size.", "The shares of the highest filled and the lowest empty state are means over any states that are degenerate with them. Those within 0.3 eV can differ, since a flatter band nearby can outweigh that state.", "The rest of the states lies in shells that aren't named, such as most elements' outer s, or in no orbital, as between the atoms. At the lowest empty state it is so large that the named shells are a poor description. Most metals' empty p shells aren't projected on, so their neighbours' counts and shares take in part of that weight.", "These states are calculated without spin–orbit coupling, which would split I 5p.", "The remaining notes are on the crystal's structure and ground state.", "In our tests on five chlorides and bromides, the gap in r²SCAN with a U was up to 1.5 eV too narrow.", "r²SCAN+U+rVV10 can choose the wrong magnetic order, or give one to a crystal that really has none."], "caution": "The crystal's structure or ground state is in some doubt; see the notes after the results.", "values": {"filled_shells": {"K 3p": {"electrons_per_atom": 6.0, "centre_eV": -12.79, "lower_mark_eV": -12.9, "upper_mark_eV": -12.6}, "Mn 3d": {"electrons_per_atom": 5.2, "centre_eV": -3.59, "lower_mark_eV": -3.8, "upper_mark_eV": -1.9}, "I 5p": {"electrons_per_atom": 5.7, "centre_eV": -1.21, "lower_mark_eV": -2.2, "upper_mark_eV": -0.5}}, "shares_within_0.3_eV_of_the_valence_band_top_percent": {"I 5p": 88, "Mn 3d": 11, "the rest": 1}, "shares_within_0.3_eV_of_the_conduction_band_bottom_percent": {"Mn 3d": 78, "I 5p": 4, "the rest": 18}, "shares_of_the_highest_filled_state_percent": {"I 5p": 88, "Mn 3d": 11, "the rest": 1}, "shares_of_the_lowest_empty_state_percent": {"I 5p": 16, "Mn 3d": 1, "the rest": 84}}, "structure": {"cell": {"a": 9.167, "c": 23.974}, "sites": [["K", "9d", 0.5, 0, 0.5], ["Na", "9e", 0.5, 0, 0], ["Mn", "3a", 0, 0, 0], ["I", "6c", 0, 0, 0.2585], ["I", "18h", 0.155, 0.845, 0.0697]], "relaxed_in": "r²SCAN+U+rVV10 (U = 1.7 eV on Mn)", "starting_structure": "a calculated one from the Alexandria database"}, "ground_state": {"method": "r²SCAN+U+rVV10", "program": "our DFT code", "energy_above_hull_meV_per_atom": 24, "magnetic_order": "antiferromagnetic", "kind_of_order_is_decided_in_this_method": false}, "notes_on_the_results": {"notes": ["The highest energy at which K 3p holds most of the states is −12.70 eV, and the next band begins 0.95 eV above that.", "The remaining notes are on the crystal's structure and ground state.", "The magnetic order is undecided, since the lowest states are too close to rank with confidence. The spins lie 9.2 Å or more apart and hardly couple, so they would be paramagnetic at all but the lowest temperatures.", "The gap depends on the order: in r²SCAN+U+rVV10 and on the same k-points, another state, with a net moment of 5.0 μB per formula unit, has a gap that is 0.24 eV narrower."]}, "run_times": {"this_property": ["Our DFT code, r²SCAN+U+rVV10 single point with density of states (30 atoms, 3×3×3 k-mesh, 180-point k-mesh for the density of states, spin-polarised): 7.5 min on 16 vCPUs (Intel Xeon)."]}}